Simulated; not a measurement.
{"what": "The passage of one Zr atom through monolayer InSe with one Se vacancy in the upper face.", "series": ["Metals through monolayer InSe with one Se vacancy in the upper face (the metal changes)", "Zr through openings in monolayer InSe (the opening changes)", "Zr through sheets with one chalcogen vacancy in the upper face (the sheet changes)"], "method": "Plane-wave PAW DFT in our DFT code, with a smooth cutoff about 450 eV, Gaussian smearing of 0.01 eV, a dipole correction and a search for lower electronic states at each minimum and top. Structures, and every value that names no other method, are from r²SCAN+rVV10 on Γ alone, at its own lattice constant. The values of HSE06+rVV10, rev-vdW-DF2, RPBE are single points at those structures, and not their own minima or saddles. HSE06's rVV10 has our DFT code's own fitted damping. RPBE has no dispersion. Each value under energies includes the change that r²SCAN+rVV10 gave on a Γ-centred 3×3 k-mesh. The periodic cell is neutral, with one guest, and the sheet free-standing, with no substrate, metal film or field. Energies are static, with no zero-point or thermal terms, and with collinear spin and no spin–orbit coupling.", "search": "The learned potential PET-MAD-S 1.6 proposed the structures: it dropped the atom on up to ten spots of each face (or of one, where they're alike) and put it at 16 random places in the sheet, all within 2.9 Å of the defect's middle, and relaxed 11 ways through, of which 1 had its minima relaxed in DFT. The minima and tops given here were then relaxed in r²SCAN+rVV10, with every atom free and the cell fixed, the tops by a climbing elastic band. The atom was also dropped into the widest channel in r²SCAN+rVV10 itself. The path is the lowest over all those hops, which may be joined through copies by symmetry. Hops that looked far lower than the highest weren't climbed. No path was tried on which the atom stays behind in place of one of the sheet's, so a lower route may exist.", "lab_check": "The barriers are unchecked, as we found no measured one for a metal's passage through a known opening. Against related measurements, mostly on supported sheets or bulk crystals, r²SCAN+rVV10 missed two of our marks. Taking a top under the free atom's energy plus 0.3 eV as passable, it gave 4 of 5 reported outcomes (3 of them inferred with DFT's help), but not the only one that was blocked, Au at bilayer silica. For K on graphene it gave a binding 46% (0.46 eV) stronger, and a height just over 7% lower, than those on graphite, against marks of 25% and 7%. It met our marks on 6 bond lengths in graphene's holes (1.2% off on average; 4 are EXAFS fits of N-doped carbon powders) and on adatoms' sites and magnetism (5 of 6 right, but not Co's site).", "known_errors": "The search can miss a lower path or minimum. A second one, with other random starts and twice the effort, moved 5 of 58 random cases' barriers by over 0.1 eV: one down by 0.4 eV (53%), and four up by 8 to 14%. Another learned potential led DFT to a barrier over 0.1 eV lower in 2 of 27 (by 4 to 5%), and to such a deeper minimum in 1 of 28 (by 7% of its binding). Cells about twice as large moved 10 barriers by 0.05 eV on average (1.5% of their mean, but 45% of the smallest), and their binding energies by up to 7%, though the cases that depend most on the k-mesh weren't among them. In 4 cases VASP, on the same structures, differed by up to 0.02 eV in the barrier (at most 8%) and up to 0.13 eV in the binding energy (29% of that one).", "definitions": "A minimum counts if the guest has pulled none of the sheet's atoms from its place and lies within 3.7 Å of the defect's axis, or else only where no other was found. A landing is the lowest such one that an atom dropped from that side relaxed into, which can lie within the sheet, or at which the proposed paths stopped at over 3.2 Å from the middle on that side, if the way from there has the same top. A barrier is the path's top over that landing, so it leaves out the energy to get away again afterwards. The binding energy is the free atom's and the empty sheet's, less that of the deepest minimum that counts, which needn't lie on the path. A height is over the sheet's middle plane, as that lies about the atom. The solid metal is hcp Zr. An atom is out of its place if it has lost over half of its bonds or, except at a landing, if the guest has taken its site. Such exchanges weren't searched for, and can lie much deeper.", "empty_sheet": {"cell": "In32Se31", "unstrained_lattice_constant_A": 4.007, "faces_are_alike": false, "widest_straight_channel_radius_to_the_nuclei_A": 2.16, "cell_moment_muB": {"r²SCAN+rVV10": 0.0, "HSE06+rVV10": 0.0, "rev-vdW-DF2": 0.0, "RPBE": 0.0}, "highest_filled_and_lowest_empty_level_from_the_upper_vacuum_eV": {"r²SCAN+rVV10": [-5.92, -4.2], "HSE06+rVV10": [-6.11, -4.07]}, "about": "This is the lowest form that was found from starts near the plain cut. One whose atoms have hopped to other sites could be lower.", "largest_move_as_the_opening_relaxed_A": 0.35}, "free_atom_moment_muB": {"r²SCAN+rVV10": 4.0, "HSE06+rVV10": 4.0, "rev-vdW-DF2": 2.0, "RPBE": 2.0}, "outcome": "On the way from below the atom meets a trap, out of which it has to climb about 1.0 eV in r²SCAN+rVV10, more than the barrier from that side. In r²SCAN+rVV10 the opening holds the atom 3.5 eV more tightly than the perfect sheet does, so getting away costs more than passing.", "energies": {"barrier_from_above_eV": {"r²SCAN+rVV10": 0.81, "HSE06+rVV10": 0.77, "rev-vdW-DF2": 0.66, "RPBE": 0.76}, "barrier_from_below_eV": {"r²SCAN+rVV10": 0.67, "HSE06+rVV10": 0.56, "rev-vdW-DF2": 0.85, "RPBE": 0.92}, "binding_energy_eV": {"r²SCAN+rVV10": 5.31, "HSE06+rVV10": 5.63, "rev-vdW-DF2": 5.67, "RPBE": 4.93}, "top_over_the_free_atom_eV": {"r²SCAN+rVV10": -3.57, "HSE06+rVV10": -3.85, "rev-vdW-DF2": -4.09, "RPBE": -3.28}, "top_over_the_deepest_minimum_eV": {"r²SCAN+rVV10": 1.74, "HSE06+rVV10": 1.78, "rev-vdW-DF2": 1.58, "RPBE": 1.65}, "deepest_minimum_over_the_solid_metal_eV": {"r²SCAN+rVV10": 0.65}, "top_over_the_solid_metal_eV": {"r²SCAN+rVV10": 2.39}, "deepest_minimum_over_an_adatom_on_the_perfect_sheet_eV": {"r²SCAN+rVV10": -3.46, "HSE06+rVV10": -3.68, "rev-vdW-DF2": -3.24, "RPBE": -3.2}, "top_over_an_adatom_on_the_perfect_sheet_eV": {"r²SCAN+rVV10": -1.72, "HSE06+rVV10": -1.9, "rev-vdW-DF2": -1.67, "RPBE": -1.55}}, "agreement": {"barrier_from_above": "The 4 functionals span 0.15 eV (19% of r²SCAN+rVV10's value), and agree on the sign.", "binding_energy": "The 4 functionals span 0.74 eV (14% of r²SCAN+rVV10's value), and agree on the sign.", "top_over_the_free_atom": "The 4 functionals span 0.81 eV (23% of r²SCAN+rVV10's value), and agree on the sign."}, "rates": {"about": "log₁₀ of the passages a second of an atom at the upper landing, by Arrhenius's law with an assumed, and not calculated, attempt frequency of 10¹³ per second. It leaves out getting away on the far side, and the atom's leaving by easier ways.", "at_100_C": {"r²SCAN+rVV10": 2.1, "HSE06+rVV10": 2.6, "rev-vdW-DF2": 4.1, "RPBE": 2.7, "spread_in_decades": 2.0}, "at_400_C": {"r²SCAN+rVV10": 6.9, "HSE06+rVV10": 7.2, "rev-vdW-DF2": 8.1, "RPBE": 7.3, "spread_in_decades": 1.1}}, "landing_from_above": {"height_A": 3.21, "nearest_neighbours_A": {"Se": [2.7, 2.7], "In": [2.84, 2.84, 3.18]}, "guest_hirshfeld_moment_muB": 0.0, "guest_bader_charge_e": 1.31, "largest_move_of_a_sheet_atom_A": 0.71, "cell_moment_muB": {"r²SCAN+rVV10": 0.0, "HSE06+rVV10": 0.0, "rev-vdW-DF2": 0.0, "RPBE": 0.0}, "highest_filled_and_lowest_empty_level_from_the_upper_vacuum_eV": {"r²SCAN+rVV10": [-5.18, -4.11], "HSE06+rVV10": [-5.4, -3.87]}}, "landing_from_below": {"height_A": -3.51, "nearest_neighbours_A": {"Se": [2.51, 2.54, 2.54], "In": [2.84]}, "guest_hirshfeld_moment_muB": 0.0, "guest_bader_charge_e": 1.61, "sheet_bonds_opened": ["In–Se from 2.64 to 3.34 Å", "In–Se from 2.64 to 3.33 Å"], "largest_move_of_a_sheet_atom_A": 0.75, "cell_moment_muB": {"r²SCAN+rVV10": 0.0, "HSE06+rVV10": 0.0, "rev-vdW-DF2": 0.0, "RPBE": 0.0}, "highest_filled_and_lowest_empty_level_from_the_upper_vacuum_eV": {"r²SCAN+rVV10": [-5.29, -4.42], "HSE06+rVV10": [-5.41, -4.28]}}, "deepest_minimum": {"height_A": 0.0, "nearest_neighbours_A": {"In": [2.83, 2.83, 2.83, 2.88, 2.88, 2.88], "Se": [2.86]}, "guest_hirshfeld_moment_muB": 0.0, "guest_bader_charge_e": 1.25, "sheet_bonds_opened": ["In–In from 2.83 to 3.41 Å", "In–In from 2.83 to 3.41 Å", "In–In from 2.83 to 3.40 Å"], "largest_move_of_a_sheet_atom_A": 0.42, "cell_moment_muB": {"r²SCAN+rVV10": 0.0, "HSE06+rVV10": 0.0, "rev-vdW-DF2": 0.0, "RPBE": 0.0}, "highest_filled_and_lowest_empty_level_from_the_upper_vacuum_eV": {"r²SCAN+rVV10": [-5.62, -4.35], "HSE06+rVV10": [-5.85, -4.2]}}, "top_of_the_path": {"height_A": 2.73, "nearest_neighbours_A": {"Se": [2.73, 2.92], "In": [2.75, 2.76, 3.12]}, "guest_hirshfeld_moment_muB": 0.0, "guest_bader_charge_e": 1.35, "largest_move_of_a_sheet_atom_A": 1.13, "cell_moment_muB": {"r²SCAN+rVV10": 0.0, "HSE06+rVV10": 0.0, "rev-vdW-DF2": 0.0, "RPBE": 0.0}, "highest_filled_and_lowest_empty_level_from_the_upper_vacuum_eV": {"r²SCAN+rVV10": [-5.34, -4.14], "HSE06+rVV10": [-5.56, -3.96]}, "energy_of_bending_the_sheet_alone_eV": 2.85}, "path": {"about": "From above to below, in r²SCAN+rVV10, without the finer mesh. Energies count from the landing from above, and the images' include the smearing's entropy.", "steps": [{"minimum_eV": 0.0, "height_A": 3.21, "nearest_neighbours_A": {"Se": [2.7, 2.7], "In": [2.84, 2.84, 3.18]}}, {"hop": "climbed", "top_eV": 0.72, "images_height_A": [3.21, 3.16, 2.73, 2.22, 1.74, 1.56, 0.36, 0.33, -0.24], "images_eV": [0.0, 0.25, 0.72, 0.17, 0.25, -0.17, -0.06, 0.18, -0.16], "images_cell_moment_muB": [0, 0, 0, 0, 0, 0, 0, 0, 0], "its_dips_relaxed": [{"minimum_eV": -0.91, "height_A": 1.78, "nearest_neighbours_A": {"Se": [2.58, 2.58], "In": [3.0, 3.13, 3.31, 3.31]}}, {"minimum_eV": -0.17, "height_A": 1.4, "nearest_neighbours_A": {"Se": [2.66, 2.66], "In": [2.82, 2.83, 3.07, 3.07, 3.28, 3.32]}}]}, {"minimum_eV": -0.16, "height_A": -0.24, "nearest_neighbours_A": {"Se": [2.67, 2.73, 2.88], "In": [2.76, 2.83, 2.97, 3.05, 3.26, 3.26]}}, {"hop": "climbed", "top_eV": 0.64, "images_height_A": [-0.24, -0.69, -1.22, -1.52, -1.86, -2.57, -3.22, -3.26, -3.22], "images_eV": [-0.16, 0.19, 0.27, 0.56, 0.34, 0.64, -0.03, 0.37, -0.3], "images_cell_moment_muB": [0, 0, 0, 0, 0, 0, 0, 0, 0], "its_dips_relaxed": [{"minimum_eV": 0.33, "height_A": -1.93, "nearest_neighbours_A": {"Se": [2.48, 2.73, 2.8], "In": [2.73, 2.83, 3.1]}}, {"minimum_eV": -0.19, "height_A": -3.21, "nearest_neighbours_A": {"Se": [2.42, 2.73, 2.73], "In": [2.93, 2.93, 3.12]}}]}, {"minimum_eV": -0.3, "height_A": -3.22, "nearest_neighbours_A": {"Se": [2.43, 2.71, 2.74], "In": [2.88, 2.9]}}, {"hop": "climbed", "top_eV": 0.47, "images_height_A": [-3.22, -3.15, -3.12, -3.12, -3.41, -3.51], "images_eV": [-0.3, -0.05, -0.02, 0.04, 0.47, 0.08], "images_cell_moment_muB": [0, 0, 0, 0, 0, 0]}, {"minimum_eV": 0.08, "height_A": -3.51, "nearest_neighbours_A": {"Se": [2.45, 2.52, 2.54], "In": [2.98, 3.21, 3.36]}}, {"hop": "climbed", "top_eV": 0.13, "images_height_A": [-3.51, -3.62, -3.63, -3.51, -3.51], "images_eV": [0.08, 0.03, -0.08, 0.13, 0.09], "images_cell_moment_muB": [0, 0, 0, 0, 0], "its_dips_relaxed": [{"minimum_eV": -0.1, "height_A": -3.64, "nearest_neighbours_A": {"Se": [2.43, 2.48, 2.58], "In": [3.04, 3.13]}}]}, {"minimum_eV": 0.09, "height_A": -3.51, "nearest_neighbours_A": {"Se": [2.51, 2.54, 2.54], "In": [2.84]}}], "crosses_this_far_from_the_axis_A": 2.2}, "structures": {"about": "Cartesian positions in Å, from r²SCAN+rVV10, of the guest and of 24 of the sheet's atoms about its way.", "cell": [[16.03, 0.0, 0.0], [-8.015, 13.882, 0.0], [0.0, 0.0, 19.0]], "empty": ["In -1.70 0.98 1.35", "In -1.94 1.12 -1.46", "Se 0.00 0.00 -2.88", "Se -1.94 3.34 2.62", "Se -2.00 3.47 -2.66", "In 0.00 -1.97 1.35", "In 0.00 -2.24 -1.46", "Se 1.92 -3.35 2.62", "Se 2.01 -3.47 -2.66", "In 1.70 0.98 1.35", "In 1.94 1.12 -1.46", "Se 3.86 0.01 2.62", "Se 4.01 0.00 -2.66", "In 0.00 4.62 1.38", "In 0.00 4.64 -1.40", "Se 1.94 3.34 2.62", "Se 2.00 3.47 -2.66", "In 4.00 -2.31 1.38", "Se -3.86 0.01 2.62", "Se -4.01 0.00 -2.66", "In -4.00 -2.31 1.38", "In -4.02 -2.32 -1.40", "Se -1.92 -3.35 2.62", "Se -2.01 -3.47 -2.66"], "landing_from_above": ["Zr -1.22 -0.70 3.07", "In -1.76 1.18 1.02", "In -2.02 1.23 -1.73", "Se 0.05 0.03 -2.83", "Se -2.01 3.38 2.57", "Se -1.99 3.61 -2.86", "In 0.14 -2.12 1.02", "In 0.05 -2.36 -1.73", "Se 1.92 -3.43 2.57", "Se 2.13 -3.52 -2.86", "In 1.37 0.79 1.95", "In 1.81 1.05 -0.99", "Se 3.92 -0.03 2.70", "Se 3.89 0.06 -2.45", "In 0.00 4.63 1.40", "In -0.02 4.63 -1.39", "Se 1.94 3.41 2.70", "Se 1.99 3.34 -2.45", "In 4.01 -2.31 1.40", "Se -3.82 -0.06 2.80", "Se -4.08 -0.03 -2.82", "In -4.01 -2.32 1.36", "In -3.96 -2.29 -1.45", "Se -1.96 -3.28 2.80", "Se -2.07 -3.52 -2.82"], "landing_from_below": ["Zr -2.38 -1.37 -3.52", "In -1.68 1.29 1.51", "In -2.39 1.36 -1.31", "Se -0.35 -0.20 -2.61", "Se -2.07 3.62 2.75", "Se -1.97 3.56 -2.77", "In 0.28 -2.10 1.51", "In -0.02 -2.74 -1.31", "Se 2.10 -3.60 2.76", "Se 2.10 -3.49 -2.77", "In 1.23 0.71 1.44", "In 1.99 1.15 -1.23", "Se 3.76 0.01 2.57", "Se 3.91 -0.02 -2.62", "In -0.02 4.65 1.45", "In -0.03 4.66 -1.35", "Se 1.89 3.25 2.57", "Se 1.94 3.40 -2.62", "In 4.02 -2.34 1.45", "Se -3.83 0.12 2.70", "Se -4.21 0.37 -3.29", "In -3.92 -2.27 1.60", "In -3.77 -2.18 -1.17", "Se -1.81 -3.38 2.70", "Se -1.79 -3.83 -3.28"], "deepest_minimum": ["Zr 0.00 0.00 -0.12", "In -1.84 1.06 1.74", "In -2.12 1.22 -1.65", "Se 0.00 0.00 -2.98", "Se -2.02 3.52 2.77", "Se -2.03 3.58 -2.79", "In 0.00 -2.13 1.74", "In 0.00 -2.44 -1.65", "Se 2.03 -3.51 2.77", "Se 2.08 -3.55 -2.79", "In 1.84 1.06 1.74", "In 2.12 1.22 -1.65", "Se 4.06 -0.01 2.77", "Se 4.11 -0.03 -2.79", "In 0.00 4.56 1.42", "In 0.00 4.58 -1.40", "Se 2.02 3.52 2.77", "Se 2.03 3.58 -2.79", "In 3.95 -2.28 1.42", "Se -4.06 -0.01 2.77", "Se -4.11 -0.03 -2.79", "In -3.95 -2.28 1.42", "In -3.97 -2.29 -1.40", "Se -2.03 -3.51 2.77", "Se -2.08 -3.55 -2.79"], "top_of_the_path": ["Zr -1.27 -0.28 2.56", "In -2.22 1.07 0.35", "In -2.18 1.33 -2.33", "Se 0.03 0.00 -2.72", "Se -1.85 2.89 2.38", "Se -2.01 3.79 -3.15", "In 0.69 -2.20 2.23", "In -0.10 -1.94 -0.80", "Se 2.48 -3.85 2.93", "Se 1.82 -3.33 -2.26", "In 1.45 0.96 1.64", "In 1.90 1.23 -1.19", "Se 3.86 -0.03 2.66", "Se 3.90 0.02 -2.53", "In 0.04 4.47 1.28", "In -0.03 4.62 -1.53", "Se 2.01 3.44 2.65", "Se 2.05 3.49 -2.66", "In 4.20 -2.37 1.49", "Se -3.99 -0.03 2.60", "Se -4.27 -0.07 -3.11", "In -4.15 -2.32 1.28", "In -4.09 -2.21 -1.52", "Se -2.07 -3.08 2.71", "Se -1.88 -3.27 -2.40"]}, "run_times": ["relaxation with r²SCAN+rVV10 in our DFT code (4 atoms): 9 s on 8 vCPUs (AMD EPYC).", "starting structures, relaxed by the learned potential PET-MAD-S 1.6 (63 atoms): 28 s on 4 vCPUs (AMD EPYC).", "r²SCAN+rVV10 relaxations in our DFT code, with searches for lower electronic states, 29 runs (63 to 64 atoms): 47 to 1,113 s each on 16 vCPUs (AMD EPYC, Intel Xeon).", "a search for resting places and paths, by the learned potential PET-MAD-S 1.6 (64 atoms): 505 s on 8 vCPUs (Intel Xeon).", "r²SCAN+rVV10 climbing elastic band in our DFT code, with a search for lower electronic states at its top, 4 runs (64 atoms): 612 to 2,096 s each on 16 vCPUs (AMD EPYC, AMD EPYC 9755, Intel Xeon).", "single points in our DFT code, with searches for lower electronic states, by r²SCAN+rVV10, rev-vdW-DF2, RPBE, 6 runs (1 to 64 atoms): 116 to 1,353 s each on 16 vCPUs (AMD EPYC, Intel Xeon).", "HSE06+rVV10 single point in our DFT code, started from r²SCAN+rVV10's, with searches for lower electronic states, 4 runs (64 atoms): 34 to 39 s each on one H100.", "single points in our DFT code, with searches for lower electronic states, by r²SCAN+rVV10 (63 atoms): 138 s on 16 vCPUs (Intel Xeon).", "HSE06+rVV10 single point in our DFT code, started from r²SCAN+rVV10's, with searches for lower electronic states, 2 runs (1 to 63 atoms): 15 to 25 s each on one H200.", "r²SCAN+rVV10 single points of the free atom in our DFT code, from 2 starts of its spin, with searches for lower electronic states (1 atoms): 251 s on 8 vCPUs (Intel Xeon).", "rev-vdW-DF2 single points of the free atom in our DFT code, from 2 starts of its spin, with searches for lower electronic states (1 atoms): 97 s on 8 vCPUs (AMD EPYC).", "RPBE single points of the free atom in our DFT code, from 2 starts of its spin, with searches for lower electronic states (1 atoms): 145 s on 8 vCPUs (Intel Xeon).", "HSE06+rVV10 single points of the free atom in our DFT code, from 2 starts of its spin, with searches for lower electronic states (1 atoms): 185 s on 8 vCPUs (AMD EPYC).", "r²SCAN+rVV10 relaxation of the solid metal in our DFT code (2 atoms): 18 s on 8 vCPUs (Intel Xeon)."]}